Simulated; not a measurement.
{"formula": "Fr2Fe3S4", "space_group": "Ibam", "property": "Mössbauer parameters", "of": {"nucleus": "57Fe"}, "method": {"name": "r²SCAN+rVV10", "program": "dft"}, "notes": ["The parameters are for atoms at rest. Velocities are for the γ ray of 14.41 keV. The splitting has the sign of eQVzz, for the excited level's tabulated quadrupole moment Q of +160 mb (Stone, IAEA, INDC(NDS)-0833, 2021). A site's number counts its element's sites in the structure's order.", "The isomer shift is against α-iron, at room temperature, from the density at the nucleus by a straight line that is fitted to the measured shifts of 37 sites. It puts iron(III) oxides about 0.1 mm/s too high, and high-spin iron(II) salts as much too low. A negative field opposes the moment. The field isn't given as a value for a crystal with a gap, or with O, S, F, Cl or Br, since in high-spin iron(III) salts the functional gives only about 55% of the measured one, and in high-spin iron(II) salts the orbital and dipolar parts, which are left out, can cancel most of it.", "The gradients are those of the magnetic state, whose order, uneven filling of the orbitals or slight distortion can give a site a gradient or an asymmetry that the structure's symmetry forbids.", "The values leave out spin–orbit coupling.", "The remaining notes are on the crystal's structure and ground state.", "Nearly all the compounds of Fr from which the hull is built are copies of like elements' compounds, so a missing competing phase is likelier than usual.", "r²SCAN's large moments can open a gap in a chalcogenide or pnictide of Fe, Co or Ni that is really a metal, as FeSe is, though a real gap may also be over twice as wide.", "r²SCAN+rVV10 can choose the wrong magnetic order, or give one to a crystal that really has none.", "r²SCAN puts the magnetic metals Cr, Fe and Co too low in energy beside many of their compounds, so this crystal's energy above the hull may be too high."], "caution": "The crystal's structure or ground state is in some doubt; see the notes after the results.", "values": {"sites": {"Fe1": {"isomer_shift_mm_per_s": 0.58, "quadrupole_splitting_mm_per_s": -2.17, "Vzz_1e21_V_per_m2": -12.4, "asymmetry": 0.57, "Vzz_axis": "along c", "contact_hyperfine_field_T": null, "spin_moment_in_atomic_sphere_μB": 3.04}, "Fe2": {"isomer_shift_mm_per_s": 0.52, "quadrupole_splitting_mm_per_s": -0.7, "Vzz_1e21_V_per_m2": -3.97, "asymmetry": 0.59, "Vzz_axis": "at 63° to its shortest bond (to S)", "contact_hyperfine_field_T": null, "spin_moment_in_atomic_sphere_μB": 3.19}}, "mean_isomer_shift_mm_per_s": 0.54}, "structure": {"cell": {"a": 5.601, "b": 11.302, "c": 14.124}, "sites": [["Fr", "8j", 0.2403, 0.378, 0], ["Fe", "4a", 0, 0, 0.25], ["Fe", "8g", 0, 0.2578, 0.25], ["S", "16k", 0.2336, 0.1297, 0.1617]], "relaxed_in": "r²SCAN+rVV10", "starting_structure": "a guess, made by putting other elements into another crystal's structure, with its cell estimated from like compounds, by learned potentials and a fit to DFT's volumes"}, "ground_state": {"method": "r²SCAN+rVV10", "program": "dft", "energy_above_hull_meV_per_atom": 18, "magnetic_order": "antiferromagnetic", "kind_of_order_is_decided_in_this_method": false}, "notes_on_the_results": {"notes": ["At Fe1 the calculation gives a contact hyperfine field of −19.7 T.", "At Fe2 the calculation gives a contact hyperfine field of −15.8 T.", "By Löwdin's projections, Fe1's d orbitals hold 6.55 electrons, and dxy + dx²−y² − (dxz + dyz)/2 − dz² is −0.66, with z along the axis of Vzz; Fe2's d orbitals hold 6.53 electrons, and dxy + dx²−y² − (dxz + dyz)/2 − dz² is −0.09, with z along the axis of Vzz. These counts move charge from anions to cations, so they compare only between sites with like neighbours, and to about 0.03 electron. A positive imbalance makes Vzz more positive, but uneven p orbitals, which aren't counted, often outweigh it.", "The remaining notes are on the crystal's structure and ground state.", "The magnetic order is undecided, since the lowest states are too close to rank with confidence."]}, "run_times": {"this_property": ["r²SCAN+rVV10 single point with electric field gradients (36 atoms, 40 k-points, spin-polarised): 2.4 min on 16 vCPUs (Intel Xeon).", "r²SCAN+rVV10 single point (36 atoms, 40 k-points, spin-polarised): 3.1 min on 16 vCPUs (Intel Xeon).", "Together these used 88 vCPU-minutes."]}}